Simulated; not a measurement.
{"formula": "FeTi2O5", "space_group": "C2/c", "property": "effective masses", "method": {"name": "r²SCAN+U without spin–orbit coupling or phonons, as the bare bands' conductivity masses, averaged over each edge's carriers at 300 K", "program": "The DFT code and BoltzTraP2 26.3.1"}, "notes": ["A carrier's mass is the harmonic mean over directions.", "The distance to the next band is the least at one k-point, among the states within 0.1 eV of the edge.", "The moments are held in their order, which a real crystal may have lost at 300 K. Another order, even of nearly the same energy, can halve or double a heavy mass.", "Values are capped at 50 mₑ. A heavier mass is only rough, and the interpolation's noise can make it far too light.", "These masses can depend strongly on the U, and with the same U two codes differed by a quarter in one of our tests. Real carriers in such a crystal may hop as small polarons, which are left out.", "The remaining notes are on the crystal's structure and ground state.", "In our tests on oxides, the gap in r²SCAN with a U missed measured ones by 0.5 eV on average, and was about as often too wide as too narrow.", "r²SCAN+U can choose the wrong magnetic order, or give one to a crystal that really has none."], "caution": "Some of these results are doubtful; see the notes after them.", "structure": {"cell": {"a": 10.064, "b": 5.201, "c": 7.047, "beta": 110.59}, "sites": [["Fe", "4a", 0, 0, 0], ["Ti", "8f", 0.1336, 0.4832, 0.2186], ["O", "4e", 0, 0.2128, 0.25], ["O", "8f", 0.0858, 0.362, 0.9426], ["O", "8f", 0.1972, 0.1808, 0.6664]], "relaxed_in": "r²SCAN+U (U = 2.5 eV on Fe and 1.4 eV on Ti)", "starting_structure": "a calculated one from the Open Quantum Materials Database"}, "values": {"electron_mass_mₑ": 3.7, "electron_masses_by_direction_mₑ": {"at 2° from c": 1.9, "at 2° from the normal to the bc plane": 4.4, "along b": 17}, "electron_density_of_states_mass_mₑ": 8.4, "effective_density_of_conduction_states_at_300_K_per_cm3": 6.1e+20, "distance_to_the_next_conduction_band_of_its_spin_eV": 0.0, "hole_mass_mₑ": 5.4, "hole_masses_by_direction_mₑ": {"along b": 3.0, "along c": 4.6, "normal to the bc plane": "over 50"}, "hole_density_of_states_mass_mₑ": 6.7, "effective_density_of_valence_states_at_300_K_per_cm3": 4.4e+20, "distance_to_the_next_valence_band_of_its_spin_eV": 0.0}, "ground_state": {"method": "r²SCAN+U", "program": "dft", "energy_above_hull_meV_per_atom": 18, "magnetic_order": "antiferromagnetic"}, "notes_on_the_results": {"notes": ["Holes: 3.00 mₑ along b, 4.60 along c and 110 normal to the bc plane, with a harmonic mean of 5.35. Their density-of-states mass, with all bands and valleys, is 6.70 mₑ. At the edge's own wavevector, the next band of its spin lies 0.02 eV lower. Among the states within 0.1 eV of the edge, that vertical distance falls to zero.", "The magnetic cell is twice as large as the crystal's primitive cell. That folds the bands, so the next band can be the same one, brought from another wavevector.", "The remaining notes are on the crystal's structure and ground state.", "Another structure of this formula, one from the Materials Project in space group Cmcm, lies 16 meV per atom below the crystal."], "on_the_method": {"known_error": "We have no test on magnets or on bands as narrow as its electrons' and holes', whose masses depend strongly on the functional and the U, and whose real carriers often hop as small polarons."}}, "run_times": {"this_property": ["r²SCAN+U single point with band energies, 6 runs (32 atoms, 120 k-points, spin-polarised): from 20 s (bands at 1 k-point) to 2.6 min (bands at 320 k-points) on 16 vCPUs (AMD EPYC), summing to 8.0 min.", "BoltzTraP2, band interpolation and Boltzmann transport (32 atoms, 20 bands, 567 irreducible k-points): 8 s on 4 vCPUs (AMD EPYC).", "Together these used 2.1 vCPU-hours."]}}